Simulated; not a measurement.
{"formula": "In2NpBr6", "space_group": "P2_1/c", "property": "relaxed structure and formation energy", "method": {"name": "r²SCAN+U (U = 1 eV on Np)", "program": "dft", "known_error": "On 18 oxides and halides of Np and Pu in our tests, each left out of the fit of its elements' energies, it missed measured formation enthalpies by 0.04 eV per atom on average, but, partly against estimated enthalpies, it put some halides 0.05 to 0.27 too low."}, "notes": ["A learned potential took the relaxation's first steps, and DFT finished it. No distortion of lower symmetry was looked for, except any that an order of spins or orbitals brings, so the crystal may be unstable against one.", "The values with spin–orbit coupling rest on a further run, with no atom moved and the spins started along c. All the others leave it out.", "The hull is built from a list of measured and predicted phases of these elements, in the same method. Most of those were relaxed by a learned potential and then loosely by DFT, which in a few left the potential's cell as it was.", "The energies of the metals with a U, and of O₂, F₂ and Cl₂, each have a shift that is fitted to measured formation enthalpies.", "In our tests on halides, partly against estimated enthalpies, the method favoured trivalent Np too much, by up to 0.25 eV per atom, which bears on the energy above the hull.", "A label such as Br1 counts that element's sites, in the structure's order.", "The moments on neptunium are the spins alone, without the orbital moment, which opposes the spin and is usually as large or larger. The real moments on neptunium, and their order, may be quite different, or they may vanish.", "Neptunium has no stable isotope, so this crystal is radioactive.", "The formation energy isn't corrected for spin–orbit coupling.", "In our tests on NpO₂ and PuO₂, the gap in r²SCAN+U was 0.9 to 1.4 eV too narrow (against the measured gaps in McCleskey et al., J. Appl. Phys. 113, 013515, 2013).", "r²SCAN+U can choose the wrong magnetic order, or give one to a crystal that really has none."], "caution": "Some of these results are doubtful; see the notes after them.", "structure": {"cell": {"a": 7.472, "b": 8.462, "c": 12.601, "beta": 123.89}, "sites": [["In", "4e", 0.2851, 0.0988, 0.7618], ["Np", "2a", 0, 0, 0], ["Br", "4e", 0.1479, 0.0299, 0.2556], ["Br", "4e", 0.2278, 0.7209, 0.0546], ["Br", "4e", 0.3547, 0.1692, 0.0428]], "relaxed_in": "r²SCAN+U (U = 1 eV on Np)", "before_relaxation": {"source": "a calculated one from the Open Quantum Materials Database", "space_group": "P2_1/c", "cell": {"a": 7.663, "b": 8.341, "c": 12.778, "beta": 121.48}, "sites": [["In", "4e", 0.3102, 0.095, 0.7743], ["Np", "2a", 0, 0, 0], ["Br", "4e", 0.1088, 0.0439, 0.2421], ["Br", "4e", 0.2355, 0.7238, 0.0669], ["Br", "4e", 0.3423, 0.1762, 0.0436]]}}, "values": {"formation_energy_eV_per_atom": -1.273, "energy_above_hull_meV_per_atom": 97, "band_gap_eV": 1.35, "gap_is_direct": false, "least_direct_gap_eV": 1.38, "density_g_per_cm3": 4.75, "volume_Å3_per_atom": 36.74, "magnetic_order": "ferromagnetic", "kind_of_order_is_decided_in_this_method": false, "net_moment_μB_per_formula_unit": 3.0, "band_gap_with_spin_orbit_eV": 1.33, "dimensions_of_bonding": 3, "is_polar": false, "nearest_neighbours_Å": {"Np–Br": 2.76, "In–Br": 3.29}, "neighbours": {"In": "8 Br at 3.29 to 3.82 Å [1 more Br at 4.50 Å]", "Np": "6 Br (2 at 2.76, 2 at 2.77 and 2 at 2.79 Å) [NpBr₆ octahedron]", "Br1": "1 Np at 2.77 Å and 2 In at 3.29 and 3.30 Å", "Br2": "1 Np at 2.76 Å and 3 In (1 at 3.40, 1 at 3.62 and 1 at 3.82 Å)", "Br3": "1 Np at 2.79 Å and 3 In (2 at 3.33 and 1 at 3.65 Å)"}, "lowest_mixture_of_other_formulas": [{"formula": "In2Br3", "space_group": "P2_12_12_1", "share_of_atoms": 0.556, "formation_energy_eV_per_atom": -0.886, "structure_is_from": "the Materials Project"}, {"formula": "NpBr3", "space_group": "P6_3/m", "share_of_atoms": 0.444, "formation_energy_eV_per_atom": -1.975, "structure_is_from": "the Materials Project"}], "energy_above_that_mixture_meV_per_atom": 97}, "notes_on_the_results": {"notes": ["Through its 8 Br, In shares a face with 1 Np, edges with 4 In and 2 Np, and corners with 6 In and 1 Np. Through its 6 Br, Np shares faces with 2 In, edges with 4 In, and corners with 2 In.", "The formation energy is relative to tetragonal In, Np's fitted energy and solid Br₂.", "Another structure of this formula, one built by analogy with a form of In₂ThBr₆, in space group C2/c, lies 46 meV per atom above the crystal.", "The magnetic order is undecided, since the lowest states are too close to rank with confidence. The spins lie 7.5 Å or more apart and hardly couple, so they would be paramagnetic at all but the lowest temperatures.", "The gap depends on the order: in r²SCAN+U and on the same k-points, another state, with opposed spins and no net moment, has a gap that is 0.07 eV wider.", "Occupations of the f shells' natural orbitals, out of 1 for each spin, with U = 1 eV on Np: Np, majority 1.00 × 3, 0.17 × 2, 0.16, 0.00 and minority 0.10 × 2, 0.09, 0.03, 0.02 × 2, 0.00. These 5f orbitals are found without spin–orbit coupling, which would mix them, so the real states are combinations of them.", "The electrons with a U may settle in several states, and this is the lowest that a search found in this cell.", "The band gap is indirect, from a point near k = (0, 0.33, 0) to the zone-boundary point k = (0.5, 0, 0). Both edges of the gap belong to the majority spin. The least direct gap within one spin lies at a point near k = (0.03, 0.28, 0.02). Here k is in the reciprocal axes of the conventional cell."]}, "run_times": {"relaxation_and_ground_state": ["The learned potential PET-OMat, first guess at the structure, which DFT may not use (18 atoms): 10 s on 4 vCPUs (AMD EPYC).", "r²SCAN+U single point, 8 runs (18 atoms): from 96 s (18 k-points, spin-polarised, light settings) to 4.2 min (18 k-points, spin-polarised) on 4 vCPUs (Intel Xeon), summing to 22 min.", "r²SCAN+U single point, 6 runs (light settings): from 45 s (18 atoms, 18 k-points, spin-polarised) to 3.3 min (18 atoms, 18 k-points) on 16 vCPUs, summing to 8.4 min.", "r²SCAN+U search for the lowest filling of the orbitals, 2 runs (18 atoms, 4 k-points, spin-polarised, light settings): 76 s to 8.2 min each on 4 vCPUs (Intel Xeon).", "r²SCAN+U relaxation, 4 runs (spin-polarised): from 3.3 min (18 atoms, 60 k-points, 2 steps) to 9.2 min (36 atoms, 36 k-points, 2 steps) on 16 vCPUs (Intel Xeon), summing to 30 min.", "r²SCAN+U single point with band energies, 3 runs (18 atoms, spin-polarised): from 56 s (72 k-points, bands at 69 k-points) to 4.1 min (72 k-points, bands at 57 k-points) on 16 vCPUs, summing to 6.6 min.", "r²SCAN+U+SOC single point with band energies (18 atoms, 12 k-points, bands at 19 k-points): 4.5 min on 16 vCPUs (Intel Xeon).", "Together these used 15 vCPU-hours."]}}